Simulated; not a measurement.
{"formula": "CdSn2Cl6", "space_group": "C2/m", "property": "one free layer's structure and bands, and the energy to peel it off the crystal", "method": {"name": "r²SCAN+rVV10, with HSE06 for the gap that is marked so", "program": "dft", "known_error": "In our tests its exfoliation energies lay within the wide scatter of measurements for three crystals and 35% under the one measurement for a fourth, the gaps of 11 monolayers were on average a fifth narrower than tunnelling spectra give on a substrate (which itself narrows them), and the ionisation energies of three dichalcogenides were within 0.15 eV of the usual values on a substrate, so that with the narrow gaps their affinities came out 0.4 to 0.6 eV too large, while wide-gap BN's ionisation energy was 1.5 eV too small. Those tests were all without HSE06."}, "notes": ["Here k is in the reciprocal vectors of the layer's cell.", "The layer's other figures leave out spin–orbit coupling.", "The layer was relaxed with about 14 Å of vacuum between its images, keeping its symmetry, and wasn't tested for distortions or unstable vibrations. Its cell is converged to about 0.3% by its stress, with any steps made between relaxations in fixed cells.", "The space group and the ground state are the bulk crystal's, as are the sizes of the errors in the later notes, though their warnings about the method hold for the layer too.", "The remaining notes are on the crystal's structure and ground state.", "The gap of a halide in r²SCAN+rVV10 is typically 25 to 35% too narrow, by our tests."], "caution": "Some of these results are doubtful; see the notes after them.", "structure": {"free_layer": {"layer_group_in_its_standard_setting": "c2/m11", "cell": {"a": 3.929, "b": 11.311, "gamma": 100.0}, "columns": ["element", "x", "y", "height_Å"], "atoms": [["Cd", 0.0, 0.0, 0.0], ["Sn", 0.6669, 0.3337, -0.533], ["Sn", 0.3331, 0.6663, 0.533], ["Cl", 0.5322, 0.0644, -1.573], ["Cl", 0.2573, 0.5146, -1.453], ["Cl", 0.8854, 0.7708, -0.98], ["Cl", 0.1146, 0.2292, 0.98], ["Cl", 0.7427, 0.4854, 1.453], ["Cl", 0.4678, 0.9356, 1.573]], "relaxed_in": "r²SCAN+rVV10"}, "bulk_crystal": {"cell": {"a": 12.15, "b": 4.009, "c": 9.294, "beta": 90.09}, "sites": [["Cd", "2a", 0, 0, 0], ["Sn", "4i", 0.2693, 0, 0.7058], ["Cl", "4i", 0.0705, 0, 0.2677], ["Cl", "4i", 0.3561, 0, 0.4442], ["Cl", "4i", 0.3641, 0, 0.0573]], "relaxed_in": "r²SCAN+rVV10", "starting_structure": "a calculated one from the Alexandria database"}}, "values": {"exfoliation_energy_meV_per_Å2": 21.1, "exfoliation_energy_meV_per_atom": 104, "exfoliation_energy_without_relaxing_the_layer_meV_per_Å2": 25.9, "layer_band_gap_eV": 3.46, "layer_gap_is_direct": null, "layer_least_direct_gap_eV": 3.47, "layer_least_direct_gap_at": "Γ", "layer_band_gap_hse06_eV": 4.0, "layer_band_gap_with_spin_orbit_eV": 3.41, "layer_ionisation_energy_eV": 7.07, "layer_electron_affinity_eV": 3.61, "layer_magnetic_order": "none", "layer_thickness_between_outermost_nuclei_Å": 3.15, "layer_strain_when_freed_percent": {"least": -2.0, "greatest": 0.4}, "layer_spacing_in_the_crystal_Å": 5.09, "shortest_contact_between_layers_Å": 3.39}, "ground_state": {"method": "r²SCAN+rVV10", "program": "dft", "energy_above_hull_meV_per_atom": 3, "magnetic_order": "none"}, "notes_on_the_results": {"notes": ["The layer's gap comes out indirect, with its valence top at a point near k = (0.09, −0.04) and its conduction bottom at Γ, but by under 0.1 eV, too little for the method to settle.", "In HSE06, by the DFT code, at the same positions and without spin–orbit coupling, the layer's gap is 4.00 eV, direct or nearly so. The crystal's gap in HSE06 is 3.73 eV.", "In the DFT code's r²SCAN+rVV10, the layer's gap is 3.41 eV with spin–orbit coupling and 3.46 eV without.", "The shortest contact between the crystal's layers is Sn–Cl, which may be partly a chemical bond, unlike those in the van der Waals crystals of our tests."]}, "run_times": {"this_property": ["r²SCAN+rVV10 single point, 14 runs (9 atoms): from 15 s (72 k-points) to 27 s (12 k-points, cell with vacuum) on 4 vCPUs (Intel Xeon), summing to 5.0 min.", "r²SCAN+rVV10 relaxation in a fixed cell, 4 runs (9 atoms, 12 k-points, cell with vacuum): from 8 s (4 steps) to 17 s (6 steps) on 16 vCPUs (Intel Xeon), summing to 48 s.", "r²SCAN+rVV10 single point with band energies, 4 runs (9 atoms, 12 k-points, cell with vacuum): from 7 s (bands at 23 k-points) to 22 s (bands at 50 k-points) on 16 vCPUs (Intel Xeon), summing to 55 s.", "HSE06 single point with band energies (9 atoms, 10 k-points, bands at 5 k-points, cell with vacuum): 25 s on 32 vCPUs (Intel Xeon).", "HSE06 single point with band energies (9 atoms, 24 k-points, bands at 3 k-points): 15 s on 16 vCPUs (Intel Xeon).", "r²SCAN+rVV10+SOC single point with band energies (9 atoms, 10 k-points, bands at 13 k-points, cell with vacuum): 29 s on 16 vCPUs (Intel Xeon).", "Together these used 72 vCPU-minutes."]}}